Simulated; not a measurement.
{"formula": "K2PaSi3O9", "space_group": "P6_3/m", "property": "electric field gradients and quadrupole couplings", "method": {"name": "r²SCAN", "program": "dft", "known_error": "In our tests on 74 crystals, none a known magnet or with a U, 83 quadrupole couplings lay typically 10% from the measured ones, but small ones can be far off, and in four salts with nearly degenerate d orbitals Fe's Mössbauer splittings were mostly 1.6 to 3 times too large."}, "notes": ["The gradients are for atoms at rest. Vzz is the tensor's principal value of largest size. A coupling is the size of eQVzz/h, for the isotope's tabulated quadrupole moment Q (Stone, IAEA, INDC(NDS)-0833, 2021). A site's number counts its element's sites in the structure's order.", "Spin–orbit coupling is left out, which can move the gradients at and beside Pa. In our tests it moved some heavy elements' by next to nothing, and Bi's in Bi₂Se₃ by over half.", "The gradients are those of the magnetic state, whose order, uneven filling of the orbitals or slight distortion can give a site a gradient or an asymmetry that the structure's symmetry forbids. Where it makes a site's atoms differ, the largest is given. An NQR line leaves out the hyperfine field of that order, which would split it.", "The remaining notes are on the crystal's structure and ground state.", "Few compounds of Pa have been made, so a missing competing phase is likelier than usual.", "A partly filled 5f shell has several states in r²SCAN, and a calculation can end in one that is up to 0.1 eV per atom above the lowest, with another gap and another ranking of the magnetic orders.", "r²SCAN puts the filled 5f levels of protactinium too high and the empty ones too low, so the real gap may be much wider than r²SCAN's, as it was by 1.5 to 2 eV in our tests of three dioxides.", "With spin–orbit coupling a gap in r²SCAN is usually too narrow, so it needn't be nearer the real one than the gap without.", "r²SCAN can choose the wrong magnetic order, or give one to a crystal that really has none."], "caution": "Some of these results are doubtful; see the notes after them.", "values": {"sites": {"K": {"Vzz_1e21_V_per_m2": 2.62, "asymmetry": 0.0, "Vzz_axis": "along c", "isotope": "39K", "quadrupole_coupling_size_MHz": 3.82, "highest_NQR_line_MHz": 1.91}, "Pa": {"Vzz_1e21_V_per_m2": null}, "Si": {"Vzz_1e21_V_per_m2": 2.99, "asymmetry": 0.92}, "O1": {"Vzz_1e21_V_per_m2": 7.67, "asymmetry": 0.33, "isotope": "17O", "quadrupole_coupling_size_MHz": 4.75, "highest_NQR_line_MHz": 1.4}, "O2": {"Vzz_1e21_V_per_m2": 4.36, "asymmetry": 0.11, "isotope": "17O", "quadrupole_coupling_size_MHz": 2.7, "highest_NQR_line_MHz": 0.808}}}, "structure": {"cell": {"a": 7.114, "c": 10.549}, "sites": [["K", "4f", "1/3", "2/3", 0.0511], ["Pa", "2b", 0, 0, 0], ["Si", "6h", 0.3979, 0.1197, 0.25], ["O", "6h", 0.4808, 0.381, 0.25], ["O", "12i", 0.0108, 0.7411, 0.6208]], "relaxed_in": "r²SCAN", "starting_structure": "a guess, made by putting other elements into a known structure and scaling its cell"}, "ground_state": {"method": "r²SCAN", "program": "dft", "energy_above_hull_meV_per_atom": 0, "magnetic_order": "antiferromagnetic", "kind_of_order_is_decided_in_this_method": false}, "notes_on_the_results": {"notes": ["In 10²¹ V/m², Vzz comes out as +3.27 (asymmetry 0.00) at Pa. That isn't given as a value, since the f shell may be partly filled, and this calculation can't be relied on for which of its orbitals are filled.", "Where the asymmetry is near 1, Vzz's sign and axis say little.", "The remaining notes are on the crystal's structure and ground state.", "The ground state's moments on protactinium are the spins alone, without the orbital moments that spin–orbit coupling brings. The real moments on protactinium, and their order, may be quite different, or they may vanish.", "The magnetic order is undecided, since the lowest states are too close to rank with confidence."]}, "run_times": {"this_property": ["r²SCAN single point with electric field gradients (30 atoms, 108 k-points, spin-polarised): 44 s on 16 vCPUs (Intel Xeon)."]}}